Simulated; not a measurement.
{"formula": "HfTi2PtN", "space_group": "P4/mmm", "property": "electric field gradients and quadrupole couplings", "method": {"name": "r²SCAN", "program": "dft", "known_error": "In our tests on 74 crystals, 83 quadrupole couplings of various elements lay typically 10% from the measured ones, and within 25% four times in five, though small ones can be far off."}, "notes": ["The gradients are for atoms at rest. Vzz is the tensor's principal value of largest size. A coupling is the size of eQVzz/h, for the isotope's tabulated quadrupole moment Q (Stone, IAEA, INDC(NDS)-0833, 2021).", "Spin–orbit coupling is left out, which can move the gradients at and beside Hf and Pt. In our tests it moved some heavy elements' by next to nothing, and Bi's in Bi₂Se₃ by over half."], "caution": "Some of these results are doubtful; see the notes after them.", "structure": {"cell": {"a": 4.094, "c": 4.354}, "sites": [["Hf", "1a", 0, 0, 0], ["Ti", "2e", 0, 0.5, 0.5], ["Pt", "1c", 0.5, 0.5, 0], ["N", "1b", 0, 0, 0.5]], "relaxed_in": "r²SCAN", "starting_structure": "a calculated one from the Alexandria database"}, "values": {"sites": {"Hf": {"Vzz_1e21_V_per_m2": -22.1, "asymmetry": 0.0, "isotope": "177Hf", "quadrupole_coupling_size_MHz": 1804, "highest_NQR_line_MHz": 387}, "Ti": {"Vzz_1e21_V_per_m2": -8.55, "asymmetry": 0.02, "isotope": "49Ti", "quadrupole_coupling_size_MHz": 51.0, "highest_NQR_line_MHz": 10.9}, "Pt": {"Vzz_1e21_V_per_m2": null}, "N": {"Vzz_1e21_V_per_m2": 0.25, "asymmetry": 0.0, "Vzz_axis": "along c (towards a neighbouring Hf)", "isotope": "14N", "quadrupole_coupling_size_MHz": 0.126, "highest_NQR_line_MHz": 0.094}}}, "ground_state": {"method": "r²SCAN", "program": "dft", "energy_above_hull_meV_per_atom": 55, "magnetic_order": "none"}, "notes_on_the_results": {"notes": ["In 10²¹ V/m², Vzz comes out as +0.54 (asymmetry 0.00) at Pt. That isn't given as a value, since it's what is left of large parts that cancel, on which our codes have disagreed.", "By Löwdin's projections, N's p orbital along the axis of Vzz holds 1.42 electrons, and the two across it 1.42 each on average. These counts move charge from anions to cations, so they compare only between sites with like neighbours, and to about 0.03 electron. In our tests an imbalance of under 0.2 electron followed the gradient poorly.", "At Hf and Ti, a coarser mesh of k-points may change the gradient by up to a quarter, or by 0.04 × 10²¹ V/m² where it is small."]}, "run_times": {"this_property": ["r²SCAN single point with electric field gradients, 2 runs (5 atoms): 19 s (2,420 k-points) and 29 s (5,096 k-points) on 4 vCPUs (AMD EPYC).", "r²SCAN single point (5 atoms, 1,152 k-points): 13 s on 4 vCPUs (AMD EPYC).", "Together these used 4.1 vCPU-minutes."]}}